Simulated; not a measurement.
{"formula": "NaZnAsO4", "space_group": "P6_3", "property": "spin–orbit splittings at the band edges", "method": {"name": "r²SCAN with spin–orbit coupling", "program": "dft", "known_error": "In our tests on 11 semiconductors with no atom heavier than tellurium, r²SCAN's split-off energies were typically 5% under the measured ones (in Carrier and Wei, arXiv:cond-mat/0403409), while its gaps are usually too narrow, and its spin splittings have had only one test against measurement (Sakano et al., arXiv:1205.3005)."}, "notes": ["The bands, and so the gap, were made self-consistent with spin–orbit coupling, with no atom moved.", "The remaining notes are on the crystal's structure and ground state.", "The gap in r²SCAN is typically 20 to 30% too narrow, by our tests."], "caution": "The crystal's structure or ground state is in some doubt; see the notes after the results.", "values": {"r²SCAN_gap_without_the_coupling_eV": 3.66, "r²SCAN_gap_with_the_coupling_eV": 3.66, "valence_top_at": "Γ", "conduction_bottom_at": "Γ", "valence_spin_splitting_meV": 8, "valence_spin_splitting_coefficient_α_eV_Å": 0.08, "conduction_spin_splitting_meV": 0, "conduction_spin_splitting_coefficient_α_eV_Å": "under 0.05"}, "structure": {"cell": {"a": 8.976, "c": 8.203}, "sites": [["Na", "2a", 0, 0, 0], ["Na", "2b", "1/3", "2/3", 0.0115], ["Na", "2b", "1/3", "2/3", 0.4269], ["Zn", "6c", 0.0154, 0.3392, 0.3057], ["As", "6c", 0.028, 0.3417, 0.6991], ["O", "6c", 0.0996, 0.5703, 0.2212], ["O", "6c", 0.0969, 0.8749, 0.2058], ["O", "6c", 0.1317, 0.3957, 0.5186], ["O", "6c", 0.1836, 0.412, 0.8439]], "relaxed_in": "r²SCAN", "starting_structure": "a calculated one from the Materials Project"}, "ground_state": {"method": "r²SCAN", "program": "dft", "energy_above_hull_meV_per_atom": 0, "magnetic_order": "none"}, "notes_on_the_results": {"notes": ["Without the coupling, neither edge is a threefold level that lies clear of the other bands, so no split-off energy is given.", "Spins at the valence edge: the band's two branches lie 8.2 meV apart. The edge lies 0.064 Å⁻¹ from Γ, where time reversal makes them meet, and under 1 meV higher than the band there. Near Γ they part by 2αk, with a linear coefficient α of 0.08 eV Å along [0 0 1] and next to nothing across it. The spins keep mostly to one axis, along [0 0 1]. Their component along it makes up 100% of their squared length, with each direction of k weighted by its splitting squared. Rashba's pattern makes up 0% of the spins' squared length, with the same weights.", "Spins at the conduction edge: the band's two branches lie within 1 meV of each other. Near Γ they have no splitting that is linear in k, or one with a coefficient under 0.05 eV Å.", "The remaining notes are on the crystal's structure and ground state.", "The crystal's relaxation moved far from the starting structure."]}, "run_times": {"this_property": ["r²SCAN+SOC single point with band energies (42 atoms, 3×3×3 k-mesh, with a search for the band edges over many further k-points): 2.6 min on 16 vCPUs (AMD EPYC)."]}}